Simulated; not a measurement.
{"formula": "Yb2Co2SiC", "space_group": "Immm", "property": "relaxed structure and formation energy", "method": {"name": "r²SCAN", "program": "our DFT code", "known_error": "On magnetic metals in our tests, it missed measured formation enthalpies by 0.08 eV per atom and volumes by 2% on average. Its competing phases and elements may have used any of our builds. Put on one zero, their energies agreed within 0.13 meV per atom in nine of ten, but about one magnetic run in fifty ended in another state."}, "notes": ["A learned potential took the relaxation's first steps, and DFT finished it. No distortion of lower symmetry was looked for, except any that an order of spins or orbitals brings, so the crystal may be unstable against one.", "The values with spin–orbit coupling rest on a further run, with no atom moved and the spins started along c. All the others leave it out. In our tests on six compounds, our DFT code and VASP differed by 0.01 eV per atom on average in the coupling's effect on the formation energy.", "The hull is built from a list of measured and predicted phases of these elements, in the same method. Most of those were relaxed by a learned potential and then loosely by DFT, which in a few left the potential's cell as it was.", "In our tests the cohesive energies of 22 transition metals missed by 0.4 eV per atom on average, and a compound carries its elements' errors in proportion.", "The states at the Fermi level are averaged over about 0.1 eV.", "Our list of phases has no other structure of this formula, so none was compared.", "r²SCAN binds trivalent Yb too weakly, by about 0.6 eV for each Yb atom beyond its usual error, and divalent YbCl₂ by 0.4, in our tests against measurement. It also puts Yb's filled 4f levels too high, which narrows the gap of a compound of divalent Yb or closes it. r²SCAN puts the magnetic metals Cr, Fe and Co too low in energy beside many of their compounds, so one that has been made can seem unstable, most of all where that element is among its competing phases. In our tests, the formation energies of CoSb, Co₂P, Zr₂Co, HfCo₂, FeGe, FeSi and Cr₃Si lay about 0.1 to 0.2 eV per atom above measured ones, but those of Pt's alloys with Cr or Fe (CrPt₃, FePt, FePt₃ and Fe₃Pt) lay about as far below."], "caution": "Some of these results are doubtful; see the notes after them.", "values": {"formation_energy_eV_per_atom": -0.448, "energy_above_hull_meV_per_atom": 0, "cohesive_energy_eV_per_atom": 4.75, "band_gap_eV": 0.0, "states_at_fermi_level_per_eV_per_atom": 1.28, "unenhanced_sommerfeld_coefficient_mJ_per_K2_per_mol_of_atoms": 3.01, "density_g_per_cm3": 8.6, "volume_Å3_per_atom": 16.23, "magnetic_order": "antiferromagnetic", "kind_of_order_is_decided_in_this_method": false, "net_moment_μB_per_formula_unit": 0.0, "formation_energy_with_spin_orbit_eV_per_atom": -0.47, "band_gap_with_spin_orbit_eV": 0.0, "states_at_fermi_level_with_spin_orbit_per_eV_per_atom": 1.74, "dimensions_of_bonding": 3, "is_polar": false, "nearest_neighbours_Å": {"Co–C": 1.76, "Co–Si": 2.27, "Yb–C": 2.51}, "neighbours": {"Yb": "2 C at 2.51 Å (99° apart), 6 Co (2 at 2.92 and 4 at 3.06 Å), 1 Yb at 3.24 Å and 2 Si at 3.26 Å [2 more Si at 3.40 Å]", "Co": "1 C at 1.76 Å, 2 Si at 2.27 Å, 1 Co at 2.46 Å and 6 Yb (2 at 2.92 and 4 at 3.06 Å)", "Si": "4 Co at 2.27 Å and 4 Yb at 3.26 Å [4 more Yb at 3.40 Å]", "C": "2 Co at 1.76 Å (180° apart) and 4 Yb at 2.51 Å [CCo₂Yb₄ octahedron, angles 81 to 99°]"}, "shortest_distances_of_other_pairs_Å": {"Si–Si": 3.82}, "lowest_mixture_of_other_formulas": [{"formula": "YbCoSi", "space_group": "P4/nmm", "share_of_atoms": 0.5, "formation_energy_eV_per_atom": -0.594, "structure_is_by_analogy": true}, {"formula": "Yb2C3", "space_group": "P2_1/c", "share_of_atoms": 0.278, "formation_energy_eV_per_atom": -0.347, "structure_is_by_analogy": true}, {"formula": "YbCo2", "space_group": "Fd-3m", "share_of_atoms": 0.141, "formation_energy_eV_per_atom": -0.057, "structure_is_from": "the Materials Project"}, {"formula": "Yb2Co17", "space_group": "R-3m", "share_of_atoms": 0.081, "formation_energy_eV_per_atom": -0.035, "structure_is_by_analogy": true}], "energy_above_that_mixture_meV_per_atom": -44}, "structure": {"cell": {"a": 3.82, "b": 5.972, "c": 8.535}, "sites": [["Yb", "4i", 0, 0, 0.31], ["Co", "4g", 0, 0.2061, 0], ["Si", "2b", 0, 0.5, 0.5], ["C", "2d", 0.5, 0, 0.5]], "relaxed_in": "r²SCAN", "before_relaxation": {"source": "a guess, made by putting other elements into another crystal's structure, and relaxing or resizing it with learned potentials", "space_group": "Immm", "cell": {"a": 3.799, "b": 5.941, "c": 8.538}, "sites": [["Yb", "4i", 0, 0, 0.3106], ["Co", "4g", 0, 0.2051, 0], ["Si", "2b", 0, 0.5, 0.5], ["C", "2d", 0.5, 0, 0.5]]}}, "notes_on_the_results": {"notes": ["The formation energy is relative to fcc Yb, ferromagnetic fcc Co (lower in r²SCAN than its usual form), diamond Si and graphite.", "The relaxed crystal is itself among the listed phases, one built by analogy with a form of Nd₂Co₂SiC.", "The magnetic order is undecided, since the lowest states are too close to rank with confidence. DFT often gives a metal weak moments that the real one lacks, so this one's may not be real.", "Spin–orbit coupling's change in the states at the Fermi level is so large that it may come from a sharp peak in the density of states, and is then unreliable."]}, "run_times": {"relaxation_and_ground_state": ["The learned potential PET-OMat, first guess at the structure, which DFT may not use (6 atoms): 7 s on 4 vCPUs (AMD EPYC).", "Our DFT code, r²SCAN single point, 8 runs: from 9 s (6 atoms, 320 k-points, light settings) to 37 s (6 atoms, 864 k-points, spin-polarised) on 4 vCPUs (Intel Xeon), summing to 3.3 min.", "Our DFT code, r²SCAN single point, 9 runs (spin-polarised): from 7 s (12 atoms, 180 k-points, light settings) to 36 s (12 atoms, 576 k-points) on 16 vCPUs, summing to 2.9 min.", "Our DFT code, r²SCAN relaxation, 2 runs (spin-polarised, 6 steps): 24 s (6 atoms, 432 k-points) and 32 s (12 atoms, 200 k-points) on 16 vCPUs (Intel Xeon).", "Our DFT code, r²SCAN single point with band energies (12 atoms, 576 k-points, bands at 341 k-points, spin-polarised): 82 s on 16 vCPUs (Intel Xeon).", "Our DFT code, r²SCAN single point with density of states (12 atoms, 128 k-points, 1,024-point k-mesh for the density of states, spin-polarised): 34 s on 16 vCPUs (Intel Xeon).", "Our DFT code, r²SCAN+SOC single point with density of states (12 atoms, 128 k-points, 1,024-point k-mesh for the density of states): 2.3 min on 16 vCPUs (Intel Xeon).", "Together these used 2.4 vCPU-hours."]}}